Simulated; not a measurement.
{"formula": "C11H18O3S2", "space_group": "C2", "property": "electric field gradients and quadrupole couplings", "method": {"name": "r²SCAN+rVV10", "program": "dft", "known_error": "In our tests on 74 crystals, 83 quadrupole couplings of various elements lay typically 10% from the measured ones, and within 25% four times in five, though small ones can be far off."}, "notes": ["The gradients are for atoms at rest. Vzz is the tensor's principal value of largest size. A coupling is the size of eQVzz/h, for the isotope's tabulated quadrupole moment Q (Stone, IAEA, INDC(NDS)-0833, 2021). A site's number counts its element's sites in the structure's order.", "Our tests had no ²H. Where water or a CH₃, NH₃ or NH₄ group turns, a measured coupling is an average, and can be far smaller.", "The remaining notes are on the crystal's structure and ground state.", "In a crystal of molecules, the gap in r²SCAN+rVV10 was typically 35 to 45% narrower than by G₀W₀ in our tests."], "caution": "Some of these results are doubtful; see the notes after them.", "values": {"sites": {"C1": {"Vzz_1e21_V_per_m2": 2.42, "asymmetry": 0.21}, "C2": {"Vzz_1e21_V_per_m2": 4.4, "asymmetry": 0.08}, "C3": {"Vzz_1e21_V_per_m2": -3.07, "asymmetry": 0.82}, "C4": {"Vzz_1e21_V_per_m2": -0.79, "asymmetry": 0.26}, "C5": {"Vzz_1e21_V_per_m2": 5.86, "asymmetry": 0.15}, "C6": {"Vzz_1e21_V_per_m2": -2.09, "asymmetry": 0.79}, "C7": {"Vzz_1e21_V_per_m2": 2.63, "asymmetry": 0.32}, "C8": {"Vzz_1e21_V_per_m2": 1.15, "asymmetry": 0.79}, "C9": {"Vzz_1e21_V_per_m2": 3.58, "asymmetry": 0.09}, "C10": {"Vzz_1e21_V_per_m2": 1.22, "asymmetry": 0.29}, "C11": {"Vzz_1e21_V_per_m2": -0.71, "asymmetry": 0.64}, "H1": {"Vzz_1e21_V_per_m2": 2.75, "asymmetry": 0.08, "isotope": "2H", "quadrupole_coupling_size_MHz": 0.19, "highest_NQR_line_MHz": 0.146}, "H2": {"Vzz_1e21_V_per_m2": 2.75, "asymmetry": 0.03, "isotope": "2H", "quadrupole_coupling_size_MHz": 0.19, "highest_NQR_line_MHz": 0.144}, "H3": {"Vzz_1e21_V_per_m2": 2.75, "asymmetry": 0.04, "isotope": "2H", "quadrupole_coupling_size_MHz": 0.19, "highest_NQR_line_MHz": 0.144}, "H4": {"Vzz_1e21_V_per_m2": 2.39, "asymmetry": 0.05, "isotope": "2H", "quadrupole_coupling_size_MHz": 0.165, "highest_NQR_line_MHz": 0.126}, "H5": {"Vzz_1e21_V_per_m2": 2.76, "asymmetry": 0.09, "isotope": "2H", "quadrupole_coupling_size_MHz": 0.191, "highest_NQR_line_MHz": 0.147}, "H6": {"Vzz_1e21_V_per_m2": 2.66, "asymmetry": 0.1, "isotope": "2H", "quadrupole_coupling_size_MHz": 0.184, "highest_NQR_line_MHz": 0.142}, "H7": {"Vzz_1e21_V_per_m2": 2.39, "asymmetry": 0.04, "isotope": "2H", "quadrupole_coupling_size_MHz": 0.165, "highest_NQR_line_MHz": 0.126}, "H8": {"Vzz_1e21_V_per_m2": 2.73, "asymmetry": 0.02, "isotope": "2H", "quadrupole_coupling_size_MHz": 0.188, "highest_NQR_line_MHz": 0.142}, "H9": {"Vzz_1e21_V_per_m2": 2.64, "asymmetry": 0.04, "isotope": "2H", "quadrupole_coupling_size_MHz": 0.182, "highest_NQR_line_MHz": 0.138}, "H10": {"Vzz_1e21_V_per_m2": 2.74, "asymmetry": 0.03, "isotope": "2H", "quadrupole_coupling_size_MHz": 0.19, "highest_NQR_line_MHz": 0.144}, "H11": {"Vzz_1e21_V_per_m2": 2.7, "asymmetry": 0.02, "isotope": "2H", "quadrupole_coupling_size_MHz": 0.187, "highest_NQR_line_MHz": 0.141}, "H12": {"Vzz_1e21_V_per_m2": 2.83, "asymmetry": 0.03, "isotope": "2H", "quadrupole_coupling_size_MHz": 0.195, "highest_NQR_line_MHz": 0.148}, "H13": {"Vzz_1e21_V_per_m2": 2.78, "asymmetry": 0.04, "isotope": "2H", "quadrupole_coupling_size_MHz": 0.192, "highest_NQR_line_MHz": 0.146}, "H14": {"Vzz_1e21_V_per_m2": 2.81, "asymmetry": 0.04, "isotope": "2H", "quadrupole_coupling_size_MHz": 0.194, "highest_NQR_line_MHz": 0.147}, "H15": {"Vzz_1e21_V_per_m2": 2.73, "asymmetry": 0.03, "isotope": "2H", "quadrupole_coupling_size_MHz": 0.189, "highest_NQR_line_MHz": 0.143}, "H16": {"Vzz_1e21_V_per_m2": 2.62, "asymmetry": 0.04, "isotope": "2H", "quadrupole_coupling_size_MHz": 0.181, "highest_NQR_line_MHz": 0.138}, "H17": {"Vzz_1e21_V_per_m2": 2.77, "asymmetry": 0.04, "isotope": "2H", "quadrupole_coupling_size_MHz": 0.191, "highest_NQR_line_MHz": 0.145}, "H18": {"Vzz_1e21_V_per_m2": 2.7, "asymmetry": 0.03, "isotope": "2H", "quadrupole_coupling_size_MHz": 0.187, "highest_NQR_line_MHz": 0.141}, "O1": {"Vzz_1e21_V_per_m2": 18.0, "asymmetry": 0.95, "Vzz_axis": "at 33° to its shortest bond (to C)", "isotope": "17O", "quadrupole_coupling_size_MHz": 11.1, "highest_NQR_line_MHz": 2.97}, "O2": {"Vzz_1e21_V_per_m2": -18.4, "asymmetry": 0.45, "Vzz_axis": "at 90° to its shortest bond (to C)", "isotope": "17O", "quadrupole_coupling_size_MHz": 11.4, "highest_NQR_line_MHz": 3.3}, "O3": {"Vzz_1e21_V_per_m2": -17.9, "asymmetry": 0.93, "Vzz_axis": "at 89° to its shortest bond (to C)", "isotope": "17O", "quadrupole_coupling_size_MHz": 11.1, "highest_NQR_line_MHz": 2.97}, "S1": {"Vzz_1e21_V_per_m2": -26.2, "asymmetry": 0.57, "isotope": "33S", "quadrupole_coupling_size_MHz": 43.9, "highest_NQR_line_MHz": 23.1}, "S2": {"Vzz_1e21_V_per_m2": -26.8, "asymmetry": 0.59, "isotope": "33S", "quadrupole_coupling_size_MHz": 45.0, "highest_NQR_line_MHz": 23.8}}}, "structure": {"cell": {"a": 13.811, "b": 7.837, "c": 11.33, "beta": 102.34}, "sites": [["C", "4c", 0.0166, 0, 0.3243], ["C", "4c", 0.0348, 0.4856, 0.6509], ["C", "4c", 0.0827, 0.5934, 0.2454], ["C", "4c", 0.1075, 0.0552, 0.4172], ["C", "4c", 0.1165, 0.3505, 0.0606], ["C", "4c", 0.1342, 0.7607, 0.2245], ["C", "4c", 0.1767, 0.9078, 0.4625], ["C", "4c", 0.1788, 0.7334, 0.1129], ["C", "4c", 0.1958, 0.42, 0.1635], ["C", "4c", 0.2313, 0.774, 0.7975], ["C", "4c", 0.2467, 0.5782, 0.128], ["H", "4c", 0.0031, 0.3606, 0.6226], ["H", "4c", 0.0233, 0.8993, 0.6394], ["H", "4c", 0.0339, 0.1073, 0.7022], ["H", "4c", 0.0243, 0.5679, 0.1638], ["H", "4c", 0.0756, 0.5319, 0.585], ["H", "4c", 0.085, 0.4751, 0.7393], ["H", "4c", 0.0623, 0.2663, 0.0911], ["H", "4c", 0.083, 0.1092, 0.4953], ["H", "4c", 0.1172, 0.7162, 0.0346], ["H", "4c", 0.1379, 0.8062, 0.4995], ["H", "4c", 0.1469, 0.1565, 0.3807], ["H", "4c", 0.1807, 0.8107, 0.7137], ["H", "4c", 0.1866, 0.1024, 0.8026], ["H", "4c", 0.1881, 0.7504, 0.8659], ["H", "4c", 0.2192, 0.8477, 0.0969], ["H", "4c", 0.2388, 0.951, 0.533], ["H", "4c", 0.2295, 0.0528, 0.9563], ["H", "4c", 0.2307, 0.1568, 0.2185], ["O", "4c", 0.0417, 0.6071, 0.3457], ["O", "4c", 0.1133, 0.3774, 0.9546], ["O", "4c", 0.1505, 0.4534, 0.2642], ["S", "4c", 0.0426, 0.9299, 0.1816], ["S", "4c", 0.2362, 0.8175, 0.3487]], "relaxed_in": "r²SCAN+rVV10", "starting_structure": "a measured one from the Crystallography Open Database"}, "ground_state": {"method": "r²SCAN+rVV10", "program": "dft", "energy_above_hull_meV_per_atom": 164, "magnetic_order": "none"}, "notes_on_the_results": {"notes": ["By Löwdin's projections, O1's p orbital along the axis of Vzz holds 1.25 electrons, and the two across it 1.75 each on average; O2's p orbital along the axis of Vzz holds 1.85 electrons, and the two across it 1.43 each on average; O3's p orbital along the axis of Vzz holds 1.88 electrons, and the two across it 1.43 each on average. These counts move charge from anions to cations, so they compare only between sites with like neighbours, and to about 0.03 electron. In our tests such counts followed large changes of a gradient, but not always those of about 10%.", "Where the asymmetry is near 1, Vzz's sign and axis say little."]}, "run_times": {"this_property": ["r²SCAN+rVV10 single point with electric field gradients (68 atoms, 72 k-points): 29 s on 16 vCPUs (AMD EPYC).", "r²SCAN+rVV10 single point (68 atoms, 72 k-points): 50 s on 16 vCPUs (AMD EPYC).", "Together these used 21 vCPU-minutes."]}}